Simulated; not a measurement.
{"series": "ZrO2 with 4 X on cation sites, in a cell of 32 formula units, with the dopants in quasi-random arrangement 2, stress-free", "what_changes": "the element X", "about": "These values are gathered from the members' own records, and the series may have further members that aren't given here. A pair of members is compared in the methods that have both. The methods disagree on it if two put it in opposite orders, each by more than any stated margin, and it's otherwise too close to tell if one is within that margin. Signs are counted likewise. A percentage is null where the mean size is within the margin. Agreement between methods doesn't show that they're right.", "quantities": [{"quantity": "the monoclinic (P2₁/c) phase's energy over the polar phase's, in meV per formula unit", "methods_and_checks": ["DFT, from structures that the learned potential PET-MAD proposed. Each semilocal functional has its own relaxations, and any other method is a single point on those of r²SCAN+rVV10. The nearest checks against measurements follow, for r²SCAN+rVV10. The tetragonal phase's energy over the monoclinic's at 0 K, against the heats of that change in hot HfO2 and ZrO2: 28% too high on 2 values (mark 30%); the change is 98% off. This missed our marks. Whether the dopants with which one lab found a high remanent polarisation (Y, La, Sr, Ba, Nd, Sm and Er) favour polar over monoclinic HfO2, at 6.25%, more than those with a low one (Al, Ga, In, Mg, Co and Ni): 42 of 42 pairs go the right way. This met our marks. The order within either group wasn't tested. Which way HfO2's phases move with more Y, Sr, Ba, Mg or Ce, against experiment: 5 of 6 go the right way. This met our marks. The wrong one is Mg's."], "members": [{"member": "Si", "note": "Its own record lists a doubt. The cell that is listed as the polar phase is strongly distorted, and lies 28% of the way to the tetragonal phase. The cell that is listed as the monoclinic phase is strongly distorted, and lies 25% of the way to the polar phase.", "r²SCAN": -24.2, "PBEsol": -36.7, "LDA": -30.5, "HSE06": -35.9}, {"member": "Ge", "note": "No value, as the polar phase relaxed to a structure nearer to the tetragonal phase."}, {"member": "Ce", "r²SCAN+rVV10": -4.9, "r²SCAN": -22.9, "PBEsol": -24.9, "LDA": -8.8, "HSE06": -40.0}]}, {"quantity": "the tetragonal (P4₂/nmc) phase's energy over the polar phase's, in meV per formula unit", "methods_and_checks": ["DFT, from structures that the learned potential PET-MAD proposed. Each semilocal functional has its own relaxations, and any other method is a single point on those of r²SCAN+rVV10. The nearest checks against measurements follow, for r²SCAN+rVV10. The tetragonal phase's energy over the monoclinic's at 0 K, against the heats of that change in hot HfO2 and ZrO2: 28% too high on 2 values (mark 30%); the change is 98% off. This missed our marks. Whether the dopants with which one lab found a high remanent polarisation (Y, La, Sr, Ba, Nd, Sm and Er) favour polar over monoclinic HfO2, at 6.25%, more than those with a low one (Al, Ga, In, Mg, Co and Ni): 42 of 42 pairs go the right way. This met our marks. The order within either group wasn't tested. Which way HfO2's phases move with more Y, Sr, Ba, Mg or Ce, against experiment: 5 of 6 go the right way. This met our marks. The wrong one is Mg's."], "members": [{"member": "Si", "note": "Its own record lists a doubt. The cell that is listed as the polar phase is strongly distorted, and lies 28% of the way to the tetragonal phase.", "r²SCAN": -66.1, "PBEsol": -65.8, "LDA": -81.5, "HSE06": -63.2}, {"member": "Ge", "note": "No value, as the polar phase relaxed to a structure nearer to the tetragonal phase."}, {"member": "Ce", "r²SCAN+rVV10": 5.3, "r²SCAN": 11.0, "PBEsol": 2.1, "LDA": -17.8, "HSE06": 12.6}]}, {"quantity": "the polar phase's gap, in eV", "methods_and_checks": ["DFT, from structures that the learned potential PET-MAD proposed. Each semilocal functional has its own relaxations, and any other method is a single point on those of r²SCAN+rVV10. The gap counts a defect's level. The nearest checks against measurements follow. The HSE06 gap, against a film of Hf0.5Zr0.5O2: 6% too high on 1 value (mark 10%). This met our marks."], "members": [{"member": "Si", "note": "Its own record lists a doubt. The cell that is listed as the polar phase is strongly distorted, and lies 28% of the way to the tetragonal phase.", "r²SCAN+rVV10": 4.32, "r²SCAN": 4.35, "PBEsol": 3.81, "LDA": 3.8, "HSE06": 5.45}, {"member": "Ge", "note": "No value, as the polar phase relaxed to a structure nearer to the tetragonal phase."}, {"member": "Ce", "r²SCAN+rVV10": 2.31, "r²SCAN": 2.27, "PBEsol": 2.03, "LDA": 2.08, "HSE06": 3.87}], "agreement": {"margin": 0.03, "all methods": {"on_each_member's_sign": {"agree": 2, "disagree": 0}, "on_each_pair's_order": {"agree": 1, "disagree": 0}}, "r²SCAN against r²SCAN+rVV10": {"on_each_member's_sign": {"agree": 2, "disagree": 0}, "on_each_pair's_order": {"agree": 1, "disagree": 0}, "mean_difference": -0.005, "mean_absolute_difference_as_percent_of_the_mean_size": 1.1, "mean_absolute_difference_in_changes_between_members_as_percent_of_their_mean_size": 3.5}, "PBEsol against r²SCAN+rVV10": {"on_each_member's_sign": {"agree": 2, "disagree": 0}, "on_each_pair's_order": {"agree": 1, "disagree": 0}, "mean_difference": -0.395, "mean_absolute_difference_as_percent_of_the_mean_size": 11.9, "mean_absolute_difference_in_changes_between_members_as_percent_of_their_mean_size": 11.4}, "LDA against r²SCAN+rVV10": {"on_each_member's_sign": {"agree": 2, "disagree": 0}, "on_each_pair's_order": {"agree": 1, "disagree": 0}, "mean_difference": -0.375, "mean_absolute_difference_as_percent_of_the_mean_size": 11.3, "mean_absolute_difference_in_changes_between_members_as_percent_of_their_mean_size": 14.4}, "HSE06 against r²SCAN+rVV10": {"on_each_member's_sign": {"agree": 2, "disagree": 0}, "on_each_pair's_order": {"agree": 1, "disagree": 0}, "mean_difference": 1.34, "mean_absolute_difference_as_percent_of_the_mean_size": 40.6, "mean_absolute_difference_in_changes_between_members_as_percent_of_their_mean_size": 21.4}}}, {"quantity": "the barrier to uniform reversal across the cation planes, in meV per formula unit", "methods_and_checks": ["DFT, from structures that the learned potential PET-MAD proposed. Each semilocal functional has its own relaxations, and any other method is a single point on those of r²SCAN+rVV10. A barrier is its top over the starting state, so it leaves out the larger climb from any lower structure on the way. Barriers have no measured values. The nearest checks against measurements follow, for r²SCAN+rVV10. The steepest slope of a uniform reversal's energy against its polarisation, on the route where it's least, against the coercive fields along c of (111) HfO2 films with Ce, Y or Zr: 7.7 times as large on 5 values (mark 50%). This missed our marks. Films switch by nuclei and moving walls."], "members": [{"member": "Si", "note": "Its own record lists a doubt. The cell that is listed as the polar phase is strongly distorted, and lies 28% of the way to the tetragonal phase. In r²SCAN, the reversed state of the route across the cation planes relaxed to a structure nearer to the tetragonal phase.", "PBEsol": 195.5, "LDA": 178.4, "HSE06": 233.1}, {"member": "Ge", "note": "No value, as the polar phase relaxed to a structure nearer to the tetragonal phase."}, {"member": "Ce", "r²SCAN+rVV10": 125.3, "r²SCAN": 137.7, "PBEsol": 130.5, "LDA": 128.5, "HSE06": 157.7}]}, {"quantity": "the barrier on the lowest free path found, in meV per formula unit", "methods_and_checks": ["DFT, from structures that the learned potential PET-MAD proposed. Each semilocal functional has its own relaxations, and any other method is a single point on those of r²SCAN+rVV10. A barrier is its top over the starting state, so it leaves out the larger climb from any lower structure on the way. On a free path the rows of atoms needn't reverse in step, so its barrier depends on the cell's size. The main method is r²SCAN+rVV10. The other methods have only the saddle that is highest in the main one. Barriers have no measured values. The nearest checks against measurements follow, for r²SCAN+rVV10. The steepest slope of a uniform reversal's energy against its polarisation, on the route where it's least, against the coercive fields along c of (111) HfO2 films with Ce, Y or Zr: 7.7 times as large on 5 values (mark 50%). This missed our marks. Films switch by nuclei and moving walls."], "members": [{"member": "Si", "note": "Not every route had a reversed state to search towards. Its own record lists a doubt. The cell that is listed as the polar phase is strongly distorted, and lies 28% of the way to the tetragonal phase. r²SCAN+rVV10 found no saddle near the free path's top, which was only relaxed across PET-MAD's path, and wasn't relaxed in other functionals. The free path's top lies at 3.11 eV a cell in PET-MAD and 1.98 in r²SCAN+rVV10, where an atom has moved 0.81 Å from the path. So the search is a poor guide here, and it wasn't tested that this saddle still joins the two states.", "HSE06": 69.3}, {"member": "Ge", "note": "No value, as the polar phase relaxed to a structure nearer to the tetragonal phase."}, {"member": "Ce", "note": "Its rows are in step at its top.", "r²SCAN+rVV10": 19.9, "r²SCAN": 20.1, "PBEsol": 17.3, "LDA": 12.7, "HSE06": 20.1}]}, {"quantity": "the polarisation that reverses across the cation planes, in μC/cm²", "methods_and_checks": ["DFT, from structures that the learned potential PET-MAD proposed. Each semilocal functional has its own relaxations, and any other method is a single point on those of r²SCAN+rVV10. The nearest checks against measurements follow, for r²SCAN+rVV10. The polarisation by the tetragonal route, against spontaneous ones inferred from Y-doped HfO2 films: 12% off on 3 values (mark 20%). This met our marks. That polarisation, against √3 times the remanent one of (111) HfO2 films with Ce, Y or Zr: 2.1 times as large on 5 values (mark 20%); the changes are 46% off; 2 of 2 go the right way. This missed our marks. A remanent value counts only the part of a film that is polar and switches."], "members": [{"member": "Si", "note": "Its own record lists a doubt. The cell that is listed as the polar phase is strongly distorted, and lies 28% of the way to the tetragonal phase. In r²SCAN, the reversed state of the route across the cation planes relaxed to a structure nearer to the tetragonal phase.", "PBEsol": 88.1, "LDA": 88.2}, {"member": "Ge", "note": "No value, as the polar phase relaxed to a structure nearer to the tetragonal phase."}, {"member": "Ce", "r²SCAN+rVV10": 69.9, "r²SCAN": 71.5, "PBEsol": 70.4, "LDA": 70.8}]}]}